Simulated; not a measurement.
{"formula": "RbAuS", "space_group": "Cmcm", "property": "band gap", "method": {"name": "HSE06, without phonons or spin–orbit coupling, but for the values that name the coupling", "program": "dft", "known_error": "In our tests on 150 semiconductors to which it gave 1 to 4 eV, HSE06 missed the measured gap by 0.3 eV on average, and was up to about 1 eV too narrow in ionic ones."}, "notes": ["HSE06's band edges were sought on its k-mesh, at points where the ground state's bands lie at or near their edges, and where its own levels pointed to a narrower gap. So a place that symmetry doesn't fix is usually taken from those bands, and is only rough.", "The change that spin–orbit coupling makes to the gap is from HSE06 made self-consistent with it.", "In our tests on 16 gaps under 4 eV, HSE06 with the coupling was 0.2 eV narrower than measured on average, and it can be 1 eV narrower in an ionic crystal.", "Coordinates of k are in the reciprocal axes of the conventional cell."], "caution": "The crystal's structure or ground state is in some doubt; see the notes after the results.", "structure": {"cell": {"a": 6.547, "b": 8.117, "c": 6.502}, "sites": [["Rb", "4c", 0, 0.3756, 0.25], ["Au", "4a", 0, 0, 0], ["S", "4c", 0, 0.7962, 0.25]], "relaxed_in": "r²SCAN+rVV10", "starting_structure": "a measured one from the Crystallography Open Database"}, "values": {"band_gap_eV": 2.88, "gap_type": "indirect", "valence_top_at": "zone-boundary point k = (0, 1, 0)", "conduction_bottom_at": "near k = (0, 0.11, 0)", "least_direct_gap_eV": 3.15, "least_direct_gap_at": "near k = (0, 0.11, 0)", "band_gap_with_spin_orbit_eV": 2.73, "least_direct_gap_with_spin_orbit_eV": 3.0}, "ground_state": {"method": "r²SCAN+rVV10", "program": "dft", "energy_above_hull_meV_per_atom": 0, "band_gap_eV": 2.27, "band_gap_with_spin_orbit_eV": 2.12, "magnetic_order": "none"}, "notes_on_the_results": {"notes": ["The remaining notes are on the crystal's structure and ground state.", "Learned potentials relaxed some other structures of this formula and put them higher, and DFT didn't calculate them, so one may still be lower."]}, "run_times": {"this_property": ["HSE06 single point with band energies, 2 runs (6 atoms, bands at 2 k-points): 11 s (36 k-points) and 19 s (64 k-points) on 16 vCPUs (AMD EPYC).", "HSE06+SOC single point with band energies (6 atoms, 36 k-points, bands at 2 k-points): 62 s on 16 vCPUs (AMD EPYC).", "Together these used 25 vCPU-minutes."]}}